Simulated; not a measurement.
{"material": "amorphous In₇₉Sn₁₃Ga₈ oxide", "nominal_atomic_percent": {"Ga": 3.12, "In": 30.8, "O": 61.01, "Sn": 5.07}, "how_its_cells_were_made": "The learned potential PET-MAD-S 1.6 cooled 6 melts of about 100 atoms (starting temperature 3400 to 3600 K) at 76 to 670 K/ps, with its pressure corrected to DFT's, to 45% of their starting temperature, and then to 300 K in a few ps. VASP, in r²SCAN+rVV10 without spin, then relaxed each glass's atoms and volume at 0 K. Springs kept the hot anions from pairing. So fast a quench leaves more disorder than a real glass has, and the composition may really crystallise or unmix.", "cells": 6, "density": {"method": "The volume that VASP's r²SCAN+rVV10 gave after the learned potential's quench.", "known_error": "It was 4% from the measured density (root mean square) in 45 oxide glasses and dense films.", "g_per_cm3": 6.77}, "thermal_conductivity": {"method": "Calculated by the harmonic theory of Allen and Feldman, in r²SCAN+rVV10 without spin, by our plane-wave PAW DFT code. That relaxed each cell's atoms again at its volume, to 0.003 eV/Å, and found its force constants by perturbation theory, at 500 eV and Γ. They were interpolated to 4×4×4 wavevectors, with the long-ranged forces of the Born charges. A mode's diffusivity sums its couplings to the others by the heat flux, and we gave that sum's delta function a Gaussian's standard deviation of 0.98 to 1 meV, which is four spacings of the lower half of the modes. The modes have Bose–Einstein statistics, and the structure is frozen at every temperature. Anharmonicity, the long free paths of sound waves, any electrons' heat and a film's interfaces are left out.", "known_error": "It usually reads low, and it failed its check on films. For about 55 bulk oxide glasses at room temperature, it gave a median 0.8 of the measured value, and 0.65 to 1.1 for eight in ten. About a quarter of those were measured as diffusivities, which we multiplied by our own heat capacities. For 19 oxide and nitride films the median was 0.8 too, but that range was 0.5 to 1.6, and it predicted the changes between one laboratory's films no better than assuming none. In–Zn and In–Ga–Zn oxides read 0.45 to 0.75, and no oxide of Hf or Zr could be checked. Other temperatures are nearly unchecked, and the cold values can be much lower still, as Si₃N₄'s was at 100 K.", "numerical_tests": "In tests on three to fourteen oxide cells each, other k-points, a higher cutoff or HSE06 moved the value at 300 K by under 2%. Twice the atoms moved Al₂O₃'s by 2%, and SiO₂'s by −1 ± 8%. VASP's force constants, with our own sum, agreed within 3% in two cells.", "cautions": ["Some of these results are doubtful; see the notes after them."], "at_300_k_w_per_m_k": 0.802, "its_standard_error_over_the_cells": 0.01, "by_cell_at_300_k_w_per_m_k": {"1": 0.797, "2": 0.854, "3": 0.777, "4": 0.784, "5": 0.778, "6": 0.82}, "thermal_diffusivity_at_300_k_mm2_per_s": 0.321, "by_temperature_w_per_m_k": {"100 K": 0.449, "150 K": 0.591, "200 K": 0.689, "250 K": 0.756, "300 K": 0.802, "400 K": 0.856, "500 K": 0.886, "600 K": 0.903}, "notes_on_the_results": {"cautions": ["In cells 1, 2 and 4, the Bragg reflections are near or over our limit for a glass, so there may be some crystalline order."]}}, "minimum_thermal_conductivity": {"method": "Cahill and Pohl's formula, for comparison, with the speeds of sound from Voigt's averages of VASP's r²SCAN+rVV10 elastic constants. For those a learned potential proposed how the ions follow a strain.", "known_error": "For about 75 oxides and nitrides, the value at 300 K was a median 1.0 times the measured one, and 0.7 to 1.6 for eight in ten. Such cells' Young's moduli average about a fifth under the measured ones, so the speeds are probably a tenth low.", "longitudinal_and_transverse_speeds_km_per_s": [5.1, 2.51], "at_300_k_w_per_m_k": 0.91, "at_high_temperature_w_per_m_k": 1.0}, "thermodynamics": {"method": "Our harmonic sums over the same r²SCAN+rVV10 modes of our DFT code, at constant volume.", "known_error": "They weren't checked against measurements. They leave out anharmonicity, expansion, the glass transition and the configurational entropy.", "heat_capacity_j_per_g_k": {"100 K": 0.165, "150 K": 0.24, "200 K": 0.297, "250 K": 0.339, "300 K": 0.368, "400 K": 0.405, "500 K": 0.425, "600 K": 0.437}, "vibrational_entropy_at_300_k_j_per_k_and_mole_of_atoms": 21.9, "zero_point_energy_mev_per_atom": 61.8}, "vibrations": {"method": "Our sums over the same harmonic r²SCAN+rVV10 modes and Allen–Feldman diffusivities of our DFT code, with the cells pooled. A participation ratio is 1 where all atoms share a mode's energy equally.", "known_error": "They weren't checked against measurements. In four cells of various glasses, VASP's wavenumbers agreed within about 5 cm⁻¹ (root mean square). So small a cell describes the lowest band poorly, and overstates a localised mode's participation ratio.", "columns": ["per cent of the modes", "their mean diffusivity in mm²/s", "per cent of the conductivity at 300 K", "their mean participation ratio at Γ", "per cent of the infrared intensity at Γ, by the Born charges of every cell"], "by_wavenumber_per_cm": {"0 to 50": [2.0, 0.826, 6.4, 0.18, 0.4], "50 to 100": [9.2, 0.48, 17.3, 0.27, 1.3], "100 to 150": [12.0, 0.413, 19.1, 0.31, 2.6], "150 to 200": [9.9, 0.382, 14.2, 0.36, 4.3], "200 to 250": [8.7, 0.277, 8.7, 0.36, 6.9], "250 to 300": [7.4, 0.201, 5.1, 0.34, 8.5], "300 to 350": [6.7, 0.224, 4.9, 0.28, 10.1], "350 to 400": [6.6, 0.253, 5.1, 0.27, 16.6], "400 to 450": [6.8, 0.28, 5.4, 0.28, 16.8], "450 to 500": [6.5, 0.282, 4.8, 0.28, 10.6], "500 to 550": [6.6, 0.244, 3.8, 0.25, 7.3], "550 to 600": [6.0, 0.211, 2.8, 0.23, 5.5], "600 to 650": [5.0, 0.167, 1.7, 0.17, 3.7], "650 to 700": [3.8, 0.1, 0.7, 0.1, 3.0], "700 to 750": [2.2, 0.052, 0.2, 0.05, 1.8], "750 to 800": [0.5, 0.006, 0.0, 0.02, 0.4], "800 to 850": [0.1, 0.001, 0.0, 0.02, 0.0]}}, "dielectric_response": {"method": "Perturbation theory in r²SCAN+rVV10 by our DFT code, on a shifted 2×2×2 mesh, with the ions' part from the harmonic modes at Γ. One soft mode can dominate that part in a cell, so these are medians over every cell.", "known_error": "These weren't themselves checked against measurements. In 356 oxide cells both constants were a median 2% above those of a method in VASP, whose static constant erred by about 25% against measured oxides. That one was 1.6 to 1.8 times too high for five of nine films with much La or Zr, and only 0.4 to 0.6 of the four highest measured constants, those of Nb₂O₅, SrTa₂O₆, LaLuO₃ and a bismuth borate.", "electronic_dielectric_constant": 4.46, "static_dielectric_constant": 16.3, "mean_born_charges_e": {"Ga": 2.98, "In": 3.28, "O": -2.14, "Sn": 4.03}}, "notes_on_the_results": {"remarks": ["3 of the 6 melts showed Bragg peaks at first, and ended amorphous only when cooled again, faster."]}, "run_times": ["r²SCAN+rVV10 relaxation, perturbation theory with a field and Allen–Feldman sums in our DFT code, 6 runs (100 atoms): 553 to 654 s each on 16 vCPUs (AMD EPYC)."]}